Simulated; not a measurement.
{"material": "amorphous Si₆₁Al₂₇B₁₂ oxynitride with 14% N", "nominal_atomic_percent": {"Al": 10.05, "B": 4.47, "N": 8.79, "O": 53.99, "Si": 22.7}, "how_its_cells_were_made": "The learned potential PET-MAD-S 1.6 cooled 6 melts of about 100 atoms (starting temperature 4300 to 4500 K) at 120 K/ps, with its pressure corrected to DFT's, to 45% of their starting temperature, and then to 300 K in a few ps. VASP, in r²SCAN+rVV10 without spin, then relaxed each glass's atoms and volume at 0 K. Springs kept the hot anions from pairing. So fast a quench leaves more disorder than a real glass has, and the composition may really crystallise or unmix.", "cell": "Number 1 of 6. One cell's values scatter about the glass's.", "atoms_in_the_cell": {"Al": 10, "B": 5, "N": 9, "O": 55, "Si": 23}, "structure": {"method": "A learned potential's quench, last relaxed in r²SCAN+rVV10 by our DFT code.", "cubic_cell_side_angstrom": 11.233, "positions_angstrom": {"Al": [[0.13, 2.45, 3.85], [6.65, 10.77, 0.16], [1.87, 2.61, 8.14], [5.43, 5.43, 1.34], [8.03, 10.9, 7.59], [1.36, 5.06, 9.24], [9.71, 10.79, 3.11], [0.42, 9.49, 5.42], [4.93, 9.93, 2.26], [6.91, 4.17, 5.98]], "B": [[5.46, 4.79, 8.44], [3.88, 10.32, 10.16], [2.3, 7.75, 5.86], [9.69, 10.57, 5.7], [8.01, 2.46, 10.75]], "N": [[10.82, 10.65, 6.56], [1.02, 8.08, 6.4], [8.47, 0.08, 5.88], [10.23, 2.14, 6.67], [10.49, 7.56, 8.69], [5.68, 0.48, 1.53], [6.69, 1.73, 10.67], [5.82, 3.46, 1.75], [2.52, 3.67, 9.45]], "O": [[9.97, 1.3, 4.1], [9.89, 4.95, 6.48], [8.25, 10.53, 10.68], [5.84, 9.19, 0.84], [10.74, 3.59, 2.78], [9.46, 0.33, 8.56], [10.62, 10.05, 1.88], [5.17, 10.97, 10.11], [4.69, 6.7, 0.3], [10.63, 7.9, 0.25], [0.62, 3.68, 5.27], [3.46, 9.17, 2.5], [1.77, 6.61, 8.56], [2.63, 2.55, 6.57], [11.06, 11.03, 10.42], [7.97, 2.85, 5.64], [3.9, 8.99, 10.38], [3.34, 7.69, 6.76], [6.74, 1.73, 3.68], [6.28, 8.17, 9.78], [0.59, 3.95, 7.92], [6.15, 4.09, 7.53], [1.51, 9.91, 4.17], [4.11, 2.41, 0.08], [2.74, 11.04, 10.03], [8.16, 11.12, 2.45], [6.66, 0.49, 8.15], [4.9, 6.03, 5.53], [5.81, 8.14, 7.08], [5.2, 4.3, 9.72], [9.53, 5.31, 1.38], [9.79, 5.81, 3.98], [9.42, 7.48, 6.11], [0.89, 1.16, 8.36], [7.61, 5.67, 5.51], [4.92, 6.04, 8.17], [8.15, 3.92, 3.13], [0.17, 5.55, 10.38], [9.96, 9.79, 4.56], [8.06, 3.8, 10.92], [5.92, 10.3, 3.65], [7.04, 5.88, 1.01], [1.05, 8.02, 2.4], [9.19, 1.75, 10.73], [3.19, 4.24, 4.58], [7.86, 6.76, 8.11], [1.44, 9.49, 0.34], [5.82, 3.97, 4.47], [8.87, 6.28, 10.39], [4.66, 5.73, 2.87], [4.53, 1.97, 8.82], [2.59, 7.59, 4.52], [1.24, 9.29, 8.88], [8.11, 9.1, 7.93], [1.8, 2.0, 3.99]], "Si": [[1.27, 10.24, 10.17], [5.15, 8.1, 10.98], [9.57, 4.66, 2.83], [10.81, 0.78, 7.55], [0.26, 8.85, 1.25], [10.88, 3.72, 6.64], [4.54, 5.08, 4.29], [8.33, 5.29, 0.3], [9.17, 7.65, 7.7], [9.0, 1.66, 5.53], [4.01, 3.17, 9.87], [5.78, 1.1, 9.3], [10.41, 6.8, 10.3], [6.83, 7.99, 8.31], [2.19, 8.69, 3.36], [6.69, 0.3, 2.98], [4.72, 6.94, 6.84], [5.52, 2.09, 0.82], [2.23, 3.07, 5.13], [9.15, 5.99, 5.45], [9.51, 0.22, 10.25], [6.68, 3.27, 3.18], [0.9, 7.87, 8.1]]}}, "density": {"method": "The volume that VASP's r²SCAN+rVV10 gave after the learned potential's quench.", "known_error": "It was 4% from the measured density (root mean square) in 45 oxide glasses and dense films.", "g_per_cm3": 2.32}, "thermal_conductivity": {"method": "Calculated by the harmonic theory of Allen and Feldman, in r²SCAN+rVV10 without spin, by our plane-wave PAW DFT code. That relaxed the cell's atoms again at its volume, to 0.003 eV/Å, and found its force constants by perturbation theory, at 500 eV and Γ. They were interpolated to 4×4×4 wavevectors, with the long-ranged forces of the Born charges. A mode's diffusivity sums its couplings to the others by the heat flux, and we gave that sum's delta function a Gaussian's standard deviation of 1.6 meV, which is four spacings of the lower half of the modes. The modes have Bose–Einstein statistics, and the structure is frozen at every temperature. Anharmonicity, the long free paths of sound waves, any electrons' heat and a film's interfaces are left out.", "known_error": "It usually reads low, and it failed its check on films. For about 55 bulk oxide glasses at room temperature, it gave a median 0.8 of the measured value, and 0.65 to 1.1 for eight in ten. About a quarter of those were measured as diffusivities, which we multiplied by our own heat capacities. For 19 oxide and nitride films the median was 0.8 too, but that range was 0.5 to 1.6, and it predicted the changes between one laboratory's films no better than assuming none. In–Zn and In–Ga–Zn oxides read 0.45 to 0.75, and no oxide of Hf or Zr could be checked. Other temperatures are nearly unchecked, and the cold values can be much lower still, as Si₃N₄'s was at 100 K.", "at_300_k_w_per_m_k": 0.841, "along_x_y_and_z_at_300_k_w_per_m_k": [0.93, 0.766, 0.829], "by_temperature_w_per_m_k": {"100 K": 0.39, "150 K": 0.562, "200 K": 0.685, "250 K": 0.774, "300 K": 0.841, "400 K": 0.934, "500 K": 0.992, "600 K": 1.03}}, "dielectric_response": {"method": "Perturbation theory in r²SCAN+rVV10 by our DFT code, on a shifted 2×2×2 mesh, with the ions' part from the harmonic modes at Γ. One soft mode can dominate that part in a cell.", "known_error": "These weren't themselves checked against measurements. In 356 oxide cells both constants were a median 2% above those of a method in VASP, whose static constant erred by about 25% against measured oxides. That one was 1.6 to 1.8 times too high for five of nine films with much La or Zr, and only 0.4 to 0.6 of the four highest measured constants, those of Nb₂O₅, SrTa₂O₆, LaLuO₃ and a bismuth borate.", "electronic_dielectric_constant": 2.38, "static_dielectric_constant": 4.65, "mean_born_charges_e": {"Al": 2.64, "B": 2.02, "N": -1.94, "O": -1.65, "Si": 3.13}}, "run_times": ["r²SCAN+rVV10 relaxation, perturbation theory with a field and Allen–Feldman sums in our DFT code (102 atoms): 479 s on 16 vCPUs (AMD EPYC)."]}